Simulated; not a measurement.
{"formula": "Bi2GeO5", "space_group": "Cm", "property": "Pockels effect", "method": {"name": "r²SCAN perturbation theory for χ⁽²⁾, the Raman tensors, the Born charges and the vibrations at Γ, in a clamped cell at 0 K and at low optical frequency", "program": "The DFT code, with our own scripts for combining those by Veithen, Gonze and Ghosez's formula", "known_error": "In our tests on ten bulk crystals with gaps over 1.5 eV in r²SCAN, a main entry was typically 16% from the measured one and 0.6 to 1.3 times it, but three or four times off against films of AlN and GaN, and other entries were rougher."}, "notes": ["r is in Voigt's notation, with x along a, y along b and z normal to both. Symmetry gives the entries that aren't listed, and all change sign in the inverted crystal.", "Each largest value is over all polarisations of the light and directions of the field. The field's sense, which isn't given, is the one that makes r positive, and its parts' signs follow that.", "A field E changes the refractive index n by −n³rE/2.", "The electrons' and the ions' parts are given for the six largest entries only.", "Where a cation has a lone pair, as Pb, Bi and Sn can, r²SCAN can greatly overstate the polar distortion, as it did in PbTiO₃ and Sn₂P₂S₆.", "The tests that give the known error had no compound of Bi.", "The values leave out spin–orbit coupling.", "The remaining notes are on the crystal's structure and ground state.", "With spin–orbit coupling a gap in r²SCAN is usually too narrow, so it needn't be nearer the real one than the gap without."], "structure": {"cell": {"a": 7.539, "b": 8.147, "c": 5.646, "beta": 131.39}, "sites": [["Bi", "4b", 0, 0.229, 0], ["Ge", "2a", 0.0919, 0, 0.614], ["O", "2a", 0.4076, 0, 0.8607], ["O", "2a", 0.9104, 0, 0.7181], ["O", "2a", 0.9328, 0, 0.2095], ["O", "4b", 0.1249, 0.233, 0.7007]], "relaxed_in": "r²SCAN", "starting_structure": "a calculated one from the Alexandria database"}, "values": {"largest_r_pm_per_V": 8.69, "largest_n3r_pm_per_V": 87.6, "largest_n3r_over_the_permittivity_along_the_field_pm_per_V": 7.03, "of_the_largest_r": {"light_polarised": "at θ = 85° from z and φ = 0° from x", "field": "at θ = 79° from z and φ = 180° from x", "electrons_part_pm_per_V": 1.19, "ions_part_pm_per_V": 7.51, "clamped_permittivity_along_the_field": 20.7, "vibrations_that_give_most": [{"frequency_cm-1": 92, "part_pm_per_V": 3.93, "kinetic_energy": "65% on Bi, 23% on O and 12% on Ge"}, {"frequency_cm-1": 472, "part_pm_per_V": 1.55, "kinetic_energy": "83% on O and 14% on Ge"}, {"frequency_cm-1": 170, "part_pm_per_V": 1.14, "kinetic_energy": "55% on O and 37% on Bi"}]}, "of_the_largest_n3r_over_the_permittivity": {"light_polarised": "at θ = 14° from z and φ = 180° from x", "field": "at θ = 8° from z and φ = 0° from x", "refractive_index": 1.995, "r_pm_per_V": 5.94, "electrons_part_pm_per_V": 1.98, "ions_part_pm_per_V": 3.96, "clamped_permittivity_along_the_field": 6.7, "vibrations_that_give_most": [{"frequency_cm-1": 472, "part_pm_per_V": 1.03, "kinetic_energy": "83% on O and 14% on Ge"}, {"frequency_cm-1": 213, "part_pm_per_V": 0.94, "kinetic_energy": "48% on O, 33% on Ge and 19% on Bi"}]}, "r_pm_per_V": {"r11": -8.43, "r33": -6.72, "r42": -5.49, "r31": 4.89, "r62": 3.63, "r13": 1.58, "r21": -1.21, "r51": -1.13, "r53": 0.92, "r23": -0.65}, "electrons_parts_pm_per_V": {"r11": -1.21, "r33": -2.04, "r42": 0.24, "r31": 0.5, "r62": 0.09, "r13": 0.49}, "ions_parts_pm_per_V": {"r11": -7.23, "r33": -4.68, "r42": -5.73, "r31": 4.38, "r62": 3.54, "r13": 1.09}, "refractive_indices_for_light_polarised": {"at θ = 14° from z and φ = 0° from x": 1.948, "at θ = 76° from z and φ = 180° from x": 2.185, "along b": 2.235}}, "ground_state": {"method": "r²SCAN", "program": "dft", "energy_above_hull_meV_per_atom": 117, "magnetic_order": "none"}, "notes_on_the_results": {"notes": ["The electrons' response keeps r²SCAN's own gap, which is about 2.4 eV on its k-mesh, though a mesh can miss the band edges. The cell is clamped, as above its acoustic resonances, so the part that a piezoelectric strain adds is left out.", "The product n³r is largest for about the same light and field as r.", "The remaining notes are on the crystal's structure and ground state.", "Another structure of this formula, one from the Materials Project in space group Cmc2_1, lies 109 meV per atom below the crystal.", "Without spin–orbit coupling, a wide gap in r²SCAN of an oxide of Bi is typically within about 10% of the measured edge of absorption."]}, "run_times": {"this_property": ["r²SCAN DFPT Raman tensors and χ⁽²⁾ with their ground state (8 atoms, 4×4×4 k-mesh, 5×5×5 k-mesh for the density and further k-points of its own for the field's response): 3.0 min on 16 vCPUs (Intel Xeon).", "r²SCAN DFPT Γ-point phonons, permittivity and Born charges with their ground state (8 atoms, 5×5×5 k-mesh, further k-points of its own for the field's response): 45 s on 16 vCPUs (Intel Xeon).", "Together these used 59 vCPU-minutes."]}}